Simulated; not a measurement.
{"formula": "Cu2Ga2Te3S", "space_group": "C2", "property": "point defect", "of": {"defect": "Cu vacancy"}, "method": {"name": "HSE06 supercell at one k-point, with the atoms held where r²SCAN+rVV10 left them after a search in PBEsol, and corrected for its size", "program": "VASP 6.6.1, with our DFT code for the band gap and the permittivities, and pydefect 0.10.1 for the correction", "known_error": "This sort of defect wasn't checked systematically, but donors' levels deeper than 0.1 eV were 0.3 eV from measured ones on average, and anion vacancies' 0.5 eV."}, "notes": ["Charges from +1 to −1 were calculated, in a supercell of 48 atoms whose images lie 10.9 Å apart. There, at one mean-value k-point, away from Γ, VASP relaxed six defect structures with PBEsol, and then, with r²SCAN+rVV10, the best at each charge that the defect held. A relaxation stops, often at its first step in the second functional, once it is predicted to gain under 4 meV more in the first or 8 meV in the second, and that gain is counted. One that runs out of steps may have up to 50 meV left. The size correction (after Kumagai and Oba) uses a static permittivity of 12.4 to 13.4 by axis.", "A shallow level's depth isn't the hybrid's own, since the model takes its mass and permittivity from the study in r²SCAN.", "The remaining notes are on the crystal's structure and ground state.", "r²SCAN+rVV10 puts Cu's and Ag's filled d levels too high, so such a compound's gap is typically 0.6 to 1.1 eV too narrow, and can close."], "caution": "Some of these results are doubtful; see the notes after them.", "structure": {"cell": {"a": 12.885, "b": 5.837, "c": 5.816, "beta": 116.17}, "sites": [["Cu", "4c", 0.113, 0, 0.8357], ["Ga", "4c", 0.1194, 0.4545, 0.3866], ["Te", "2a", 0, 0.7312, 0], ["Te", "4c", 0.2495, 0.7221, 0.7656], ["S", "2b", 0, 0.2252, 0.5]], "relaxed_in": "r²SCAN+rVV10", "starting_structure": "a calculated one, made by putting other elements into a structure from the Materials Project or the Crystallography Open Database and relaxing it with the learned potential PET-OMat"}, "values": {"host_band_gap_eV": 1.48, "stable_charges": [0, -1], "transition_levels": [{"charges": "0/-1", "above_valence_band_eV": 0.04, "below_conduction_band_eV": 1.44, "kind": "shallow acceptor"}]}, "ground_state": {"method": "r²SCAN+rVV10", "program": "our DFT code", "energy_above_hull_meV_per_atom": 29, "magnetic_order": "none"}, "notes_on_the_results": {"notes": ["VASP then ran HSE06 on two of the defect's structures and on the perfect cell, with the atoms held. Those are the states that were stable in r²SCAN or might become so, and the hybrid hasn't tested any other charge. The valence-band top is the perfect cell's highest level, moved by r²SCAN's step from its k-point to the true top, and the gap of 1.5 eV is HSE06's by our DFT code. These values leave out spin–orbit coupling, which narrows the ground state's gap by 0.09 eV.", "As the Fermi level rises through the gap, the defect's charge goes from 0 to −1. (0/−1) is shallow: no deeper state of its hole was found, and a hydrogen-like model with a calculated band mass of 0.44 free-electron masses binds it by roughly 0.036 eV. No positive state was found to be stable in the gap.", "Counting from the valence-band top, the study from r²SCAN+rVV10's energies, in the same gap, has (0/−1) shallow, about 0.036 eV from the valence-band top by a hydrogen-like model.", "At a charge of −1, its nearest S (at first 2.27 Å away) moves by under 0.05 Å on average, and its 3 nearest Te (at first 2.55 to 2.59 Å away) move about 0.15 Å inwards.", "In HSE06 some of the charge is in a band at a charge of 0, so that state is left out.", "These further numbers aren't settled. A state at a charge of 0 isn't counted, since some of the charge is in a band. If it is counted, then by HSE06's own states, at 0 and −1, (0/−1) lies 0.05 eV above the valence-band top. The energy of so spread a hole depends on the cell. At its one k-point, the perfect crystal's highest filled level lies 0.17 eV below the valence-band top, and the hole gains up to 0.11 eV by exchange with itself."]}, "run_times": {"this_property": ["Our DFT code, r²SCAN single point, 2 runs (8 atoms): 10 s (48 k-points) and 20 s (200 k-points) on 4 vCPUs (AMD EPYC).", "Our DFT code, r²SCAN single point with band energies, 2 runs (8 atoms): 8 s (5×5×5 k-mesh, bands at 4 k-points) and 17 s (135 k-points, bands at 179 k-points) on 16 vCPUs.", "Our DFT code, r²SCAN single point with band energies (8 atoms, 135 k-points, bands at 5 k-points): 18 s on 4 vCPUs (AMD EPYC).", "Our DFT code, HSE06 single point with band energies (8 atoms, 75 k-points, bands at 2 k-points): 91 s on 16 vCPUs (AMD EPYC).", "Our DFT code, r²SCAN DFPT Γ-point phonons, permittivity and Born charges with their ground state (8 atoms, 135 k-points, 320-point k-mesh for the density and further k-points of its own for the field's response): 5.6 min on 4 vCPUs (AMD EPYC 9R45).", "pydefect, finite-size charge corrections, 6 runs: 2 s each on 4 vCPUs, summing to 12 s.", "Its runs, timed or not, include those on the perfect crystal, and the semilocal search for the defect's structures."]}}